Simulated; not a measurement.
{"series": "Capture at the levels of Si_C–Sn_C in diamond", "what_changes": "the charge", "about": "These values are gathered from the members' own records, and the series may have further members that aren't given here. A pair of members is compared in the methods that have both. The methods disagree on it if two put it in opposite orders, each by more than any stated margin, and it's otherwise too close to tell if one is within that margin. Signs are counted likewise. A percentage is null where the mean size is within the margin. Agreement between methods doesn't show that they're right.", "quantities": [{"quantity": "the level above the valence band, in eV", "methods_and_checks": ["DFT, in supercells of 120 to 224 sites, with the screened hybrid HSE06, r²SCAN with 1/ε∞ of exact exchange (DD-r²SCAN), the middle-range hybrid HISS and plain r²SCAN. Each has its own band edges and its own curves, along the line between the two charges' minima. A small v is a vacancy. HSE06's levels passed their lab check, missing 55 measured ones, mostly in Si, Ge and GaN, by 0.13 eV on average (10% of the gap), while HISS's and r²SCAN's failed it. HSE06's differences within a host missed by 0.14 eV, nearly their own mean size, its only three in oxides were about 0.4 eV too shallow, and no gate oxide or silicon nitride was checked."], "members": [{"member": "(+2/+1)", "note": "Its own record has further notes.", "HSE06": 1.19, "DD-r²SCAN": 1.35, "HISS": 1.45, "r²SCAN": 0.8}, {"member": "(+1/0)", "note": "Its own record has further notes.", "HSE06": 1.4, "DD-r²SCAN": 1.56, "r²SCAN": 1.03}, {"member": "(-1/-2)", "note": "-1 is never the stable charge. Its own record has further notes. In Si_C–Sn_C(-1), Si has left its site. In Si_C–Sn_C(-2), Si has left its site.", "HSE06": 4.28, "DD-r²SCAN": 4.45, "HISS": 4.67, "r²SCAN": 3.8}]}, {"quantity": "the mean of the two charges' relaxation energies, in eV", "methods_and_checks": ["DFT, in supercells of 120 to 224 sites, with the screened hybrid HSE06, r²SCAN with 1/ε∞ of exact exchange (DD-r²SCAN), the middle-range hybrid HISS and plain r²SCAN. Each has its own band edges and its own curves, along the line between the two charges' minima. A small v is a vacancy. These missed their lab check: 20 in HSE06, mostly in GaN, were too large by 0.17 eV on average (53% of their mean), as an offset and not a factor, though changes within a host were good to 28%."], "members": [{"member": "(+2/+1)", "note": "Its own record has further notes.", "HSE06": 1.02, "DD-r²SCAN": 1.08, "HISS": 1.16, "r²SCAN": 0.97}, {"member": "(+1/0)", "note": "Its own record has further notes.", "HSE06": 0.47, "DD-r²SCAN": 0.49, "HISS": 0.5, "r²SCAN": 0.45}, {"member": "(-1/-2)", "note": "-1 is never the stable charge. Its own record has further notes. In Si_C–Sn_C(-1), Si has left its site. In Si_C–Sn_C(-2), Si has left its site.", "HSE06": 0.32, "DD-r²SCAN": 0.35, "HISS": 0.43, "r²SCAN": 0.24}], "agreement": {"margin": 0.03, "all methods": {"on_each_member's_sign": {"agree": 3, "disagree": 0}, "on_each_pair's_order": {"agree": 3, "disagree": 0}}, "DD-r²SCAN against HSE06": {"on_each_member's_sign": {"agree": 3, "disagree": 0}, "on_each_pair's_order": {"agree": 3, "disagree": 0}, "mean_difference": 0.0367, "mean_absolute_difference_as_percent_of_the_mean_size": 6.1, "mean_absolute_difference_in_changes_between_members_as_percent_of_their_mean_size": 5.7}, "HISS against HSE06": {"on_each_member's_sign": {"agree": 3, "disagree": 0}, "on_each_pair's_order": {"agree": 3, "disagree": 0}, "mean_difference": 0.0933, "mean_absolute_difference_as_percent_of_the_mean_size": 15.5, "mean_absolute_difference_in_changes_between_members_as_percent_of_their_mean_size": 15.7}, "r²SCAN against HSE06": {"on_each_member's_sign": {"agree": 3, "disagree": 0}, "on_each_pair's_order": {"agree": 3, "disagree": 0}, "mean_difference": -0.05, "mean_absolute_difference_as_percent_of_the_mean_size": 8.3, "mean_absolute_difference_in_changes_between_members_as_percent_of_their_mean_size": 8.6}}}, {"quantity": "the classical barrier to capturing a hole, in eV, where the level is in the gap and the curves give one under 2.5", "methods_and_checks": ["DFT, in supercells of 120 to 224 sites, with the screened hybrid HSE06, r²SCAN with 1/ε∞ of exact exchange (DD-r²SCAN), the middle-range hybrid HISS and plain r²SCAN. Each has its own band edges and its own curves, along the line between the two charges' minima. A small v is a vacancy. These missed their lab check: half of 16 in HSE06 were 0.12 to 2.3 eV where the measured activation energy is under 0.09, so a high one doesn't show that the real capture is slow."], "members": [{"member": "(+2/+1)", "note": "Its own record has further notes.", "HSE06": 0.01, "DD-r²SCAN": 0.02, "HISS": 0.03, "r²SCAN": 0.02}, {"member": "(+1/0)", "note": "Its own record has further notes. HSE06's rests on an extended curve."}, {"member": "(-1/-2)", "note": "-1 is never the stable charge. Its own record has further notes. In Si_C–Sn_C(-1), Si has left its site. In Si_C–Sn_C(-2), Si has left its site. HSE06's is not found, as the level stops moving. In HSE06 the carrier moves to other atoms on the way to the valence band, and the curves follow it."}]}]}